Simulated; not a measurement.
{"formula": "KCdPO4", "space_group": "Cmcm", "property": "orbital make-up of the electronic states", "method": {"name": "r²SCAN, with Löwdin's projections of the states", "program": "our DFT code", "known_error": "In our tests on 61 crystals, our DFT code and VASP agreed within 0.05 eV on a centre and 1 point on a share nine times in ten, but another choice of orbitals often changes a share by 10 to 60% of itself, and typically moves a centre by 0.1 eV, or by 0.3 for an early metal's d and 0.7 for a metal's p."}, "notes": ["Our DFT code projects the states on free atoms' orbitals, made orthogonal by Löwdin's method, and our own script averages over energy, so counts and shares are approximate.", "A shell's centre is the mean energy of the middle 80% of its filled states, over all its element's atoms, and its marks are the means around their 10% and 90% points. Its count includes its share of the bonds, so a formally empty shell has one too.", "What a shell has below the lowest energy that is counted, as in the 2s bands of N, O and F, is left out, so its count can be short.", "In our tests against measurement (in arXiv:1505.05245 and arXiv:2007.11150), r²SCAN put the d states of Zn and Cd 1.6 to 3.2 eV too high.", "Energies are from the valence-band top, and states are counted down to −12 eV, or −17 for K 3p and Cd 4d. A shell may have gaps between its marks, so its centre is a mean and needn't be a level. Weight in a distant band can pull a mark far out, and the centre too.", "The shares of the highest filled and the lowest empty state are means over any states that are degenerate with them. Those within 0.3 eV can differ, since a flatter band nearby can outweigh that state.", "The remaining notes are on the crystal's structure and ground state.", "The gap in r²SCAN is typically 20 to 30% too narrow, by our tests."], "caution": "Some of these results are doubtful; see the notes after them.", "structure": {"cell": {"a": 5.553, "b": 9.159, "c": 7.375}, "sites": [["K", "4c", 0, 0.3219, 0.25], ["Cd", "4a", 0, 0, 0], ["P", "4c", 0, 0.6726, 0.25], ["O", "8f", 0, 0.2297, 0.5814], ["O", "8g", 0.2283, 0.5729, 0.25]], "relaxed_in": "r²SCAN", "starting_structure": "a calculated one, made by putting other elements into a structure from the Materials Project or the Crystallography Open Database and relaxing it with the learned potential PET-OMat"}, "values": {"filled_shells": {"K 3p": {"electrons_per_atom": 6.0, "centre_eV": -10.96, "lower_mark_eV": -11.1, "upper_mark_eV": -10.7}, "Cd 4d": {"electrons_per_atom": 9.9, "centre_eV": -6.53, "lower_mark_eV": -7.3, "upper_mark_eV": -4.9}, "P 3p": {"electrons_per_atom": 1.1, "centre_eV": -4.67, "lower_mark_eV": -6.7, "upper_mark_eV": -2.6}, "O 2p": {"electrons_per_atom": 5.2, "centre_eV": -2.53, "lower_mark_eV": -6.3, "upper_mark_eV": -0.5}}, "shares_within_0.3_eV_of_the_valence_band_top_percent": {"O 2p": 94, "Cd 4d": 4, "the rest": 2}, "shares_within_0.3_eV_of_the_conduction_band_bottom_percent": {"O 2p": 4, "P 3p": 2, "the rest": 93}, "shares_of_the_highest_filled_state_percent": {"O 2p": 94, "Cd 4d": 5, "the rest": 1}, "shares_of_the_lowest_empty_state_percent": {"O 2p": 2, "P 3p": 2, "the rest": 96}}, "ground_state": {"method": "r²SCAN", "program": "our DFT code", "energy_above_hull_meV_per_atom": 25, "magnetic_order": "none"}, "notes_on_the_results": {"notes": ["The highest energy at which K 3p holds most of the states is −10.82 eV, and the next band begins 2.25 eV above that.", "The rest of the states lies in shells that aren't named, such as most elements' outer s, or in no orbital, as between the atoms. At the conduction-band bottom it is so large that the named shells are a poor description. Most metals' empty p shells aren't projected on, so their neighbours' counts and shares take in part of that weight.", "The remaining notes are on the crystal's structure and ground state.", "The crystal lies 25 meV per atom above another structure of this formula, one built by analogy with a form of KMnPO₄, in space group P-1."]}, "run_times": {"this_property": ["Our DFT code, r²SCAN single point with density of states (14 atoms, 144 k-points, 1,152-point k-mesh for the density of states): 15 s on 16 vCPUs (AMD EPYC)."]}}